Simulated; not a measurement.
{"formula": "La2AcPuO8", "space_group": "P2/m", "property": "magnetic ordering temperature, exchange couplings and magnons", "method": {"name": "r²SCAN+U (U = 1 eV on Pu) fit to collinear orders' energies, with a classical Monte Carlo", "program": "The DFT code and UppASD 6.0.2", "known_error": "Our tests had too few crystals with such spins to give its error."}, "notes": ["These values belong to the calculated collinear order, which may well not be the real one, and another order would have others.", "The couplings are from the energies of collinear orders, with the relaxed crystal held. 14 runs were made, in cells of up to 24 atoms. The k-meshes have 24 to 36 points.", "The Curie–Weiss temperature is much rougher than an ordering temperature, and can have the wrong sign where couplings compete.", "With the same couplings, quantum spins S would have mean-field and Curie–Weiss temperatures (S + 1)/S times as large as these classical ones.", "With a U the couplings and magnons may still be too strong. Classical spins order too low, which can hide that in the temperature.", "The remaining notes are on the crystal's structure and ground state.", "r²SCAN+U can choose the wrong magnetic order, or give one to a crystal that really has none."], "caution": "Some of these results are doubtful; see the notes after them.", "values": {"curie_temperature_K": null}, "structure": {"cell": {"a": 4.206, "b": 7.736, "c": 5.653, "beta": 96.55}, "sites": [["La", "2i", 0, 0.2478, 0], ["Ac", "1g", 0.5, 0, 0.5], ["Pu", "1h", 0.5, 0.5, 0.5], ["O", "2m", 0.0111, 0, 0.7621], ["O", "2n", 0.0974, 0.5, 0.2969], ["O", "4o", 0.4436, 0.2929, 0.7296]], "relaxed_in": "r²SCAN+U (U = 1 eV on Pu)", "starting_structure": "a calculated one from the Alexandria database"}, "ground_state": {"method": "r²SCAN+U", "program": "dft", "energy_above_hull_meV_per_atom": 72, "magnetic_order": "ferromagnetic", "kind_of_order_is_decided_in_this_method": false}, "notes_on_the_results": {"notes": ["Because of the f moments of Pu, none of the figures below is given as a value.", "They are fitted to E = −Σ J e·e over pairs of unit vectors, so a positive J favours parallel spins. There are 4 couplings, out to 7.7 Å, which take in those of longer bonds. The fit has no separate term for one bond within that reach, at 7.42 Å, so its coupling is either missing or taken in by others. The fit misses the energies by 0.00 meV per spin, where those energies span 2.7 meV per spin. The spins are Pu 1.0 μB, as their shares of the net moment when all are parallel. Spin–orbit coupling is left out, and the functional describes the f moments of Pu badly, so what follows may be far from the truth. One of the orders lies 0.28 meV per spin below the calculated order.", "The chief couplings in meV, each with the first atom's number of such neighbours: Pu–Pu +1.18 (2 at 4.21 Å), −0.11 (2 at 5.65 Å), −0.02 (2 at 6.65 Å), +0.06 (2 at 7.74 Å).", "All of one atom's couplings add up to: Pu +2.20 meV.", "Cooled in UppASD, the model ends in another collinear order, 0.27 meV per spin below this order. That gain is 19.9% of the cooled state's energy. In that state the Pu–Pu pairs at 5.65 Å that are parallel in this order have a mean cosine of −1.00, and the Pu–Pu pairs at 6.65 Å that are parallel in this order have a mean cosine of −1.00.", "In a classical Monte Carlo (UppASD) the cooled state orders at 4.8 K, against 11 K in mean field. That state isn't the collinear order that was calculated. The Curie–Weiss temperature is +8.5 K for these classical spins.", "The remaining notes are on the crystal's structure and ground state.", "The ground state's moments on plutonium are the spins alone, without the orbital moments that spin–orbit coupling brings. The real moments on plutonium, and their order, may be quite different, or they may vanish.", "The magnetic order is undecided, since the lowest states are too close to rank with confidence.", "The gap depends on the order: in r²SCAN+U and on the same k-points, another state, with opposed spins and no net moment, has a gap that is 0.09 eV wider."]}, "run_times": {"this_property": ["r²SCAN+U single point, 10 runs (24 atoms, 24 k-points, spin-polarised): 80 s to 2.2 min each on 4 vCPUs (Intel Xeon), summing to 17 min.", "r²SCAN+U single point, 4 runs (24 atoms, spin-polarised): from 11 s (30 k-points) to 34 s (36 k-points) on 16 vCPUs, summing to 1.7 min.", "UppASD, classical Heisenberg Monte Carlo temperature scan with the model's ground state (1 spin and 4 couplings per cell, supercells of some thousands of spins): 30 s on 16 vCPUs (AMD EPYC).", "Together these used 1.7 vCPU-hours."]}}